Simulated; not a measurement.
{"formula": "K2ZrBr4Cl2", "space_group": "C2/m", "property": "refractive index and optical absorption", "method": {"name": "r²SCAN+rVV10 by independent particles, moved to HSE06's gap, without excitons, local fields, phonons or spin–orbit coupling", "program": "dft", "known_error": "In our tests on 54 crystals with direct gaps over 1.2 eV, it missed the refractive index measured below the gap by 3% on average, while Abbe numbers were about a quarter too high, and absorption near the edge was often only half the measured."}, "notes": ["The onsets share the error of HSE06's gap. In our tests on 150 semiconductors to which it gave 1 to 4 eV, HSE06 missed the measured gap by 0.3 eV on average, and was up to about 1 eV too narrow in ionic ones.", "The remaining notes are on the crystal's structure and ground state.", "The gap of a halide in r²SCAN+rVV10 is typically 25 to 35% too narrow, by our tests."], "values": {"refractive_index_at_long_wavelengths": 1.87, "electronic_permittivity": 3.5, "refractive_index_at_589_nm": 1.93, "refractive_index_at_589_nm_by_polarisation": {"at 26° from a": 1.89, "at 12° from c": 1.95, "along b": 1.96}, "birefringence_at_long_wavelengths": 0.053, "birefringence_at_589_nm": 0.068, "abbe_number": 19, "onset_of_direct_absorption_at_1_per_μm_eV": 4.06, "onset_above_band_gap_eV": 0.19, "onset_of_direct_absorption_at_10_per_μm_eV": 4.17, "direct_absorption_at_589_nm_per_μm": 0, "efficiency_of_an_ideal_solar_cell_0.5_μm_thick_by_direct_absorption_percent": 0.0}, "structure": {"cell": {"a": 12.414, "b": 7.397, "c": 7.513, "beta": 127.67}, "sites": [["K", "4i", 0.2479, 0, 0.765], ["Zr", "2a", 0, 0, 0], ["Br", "8j", 0.0372, 0.2502, 0.2822], ["Cl", "4i", 0.2447, 0, 0.1802]], "relaxed_in": "r²SCAN+rVV10", "starting_structure": "a calculated one from the Alexandria database"}, "ground_state": {"method": "r²SCAN+rVV10", "program": "dft", "energy_above_hull_meV_per_atom": 7, "magnetic_order": "none"}, "notes_on_the_results": {"notes": ["Every transition is moved up by 0.75 eV, which makes the least direct gap 3.87 eV, as in HSE06. That is also its band gap.", "The transition across r²SCAN+rVV10's least direct gap, at Γ, is forbidden or nearly so: its Kane energy 2|p|²/m is under 0.01 eV. The first transition at that point whose mean Kane energy is 1 eV or more lies 0.62 eV higher.", "Some polarisation reaches 1 per μm at 4.03 eV, and at 4.27 eV all of them do, a spread of 0.25 eV. The first polarisation lies along b and the last nearly perpendicular to the bc plane, 90° apart.", "Up to 11 eV, the mean ε₂, smoothed by 0.1 eV, has peaks of 4.2 at 4.7 eV, 3.4 at 6.8 eV and 4.2 at 9.2 eV."]}, "run_times": {"this_property": ["HSE06 single point with band energies (9 atoms, 3×3×3 k-mesh, bands at 5 k-points): 8 s on 16 vCPUs (AMD EPYC).", "r²SCAN+rVV10 single point with independent-particle optics (9 atoms, 4×4×4 k-mesh, 90 bands, k·p interpolation between the k-points): 61 s on 4 vCPUs (Intel Xeon).", "r²SCAN+rVV10 single point with independent-particle optics (9 atoms, 4×4×4 k-mesh, 1 k-point for the optics, 26 empty bands): 34 s on 4 vCPUs (Intel Xeon).", "Together these used 8.5 vCPU-minutes."]}}